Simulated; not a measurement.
{"formula": "ScHf5Fe6", "space_group": "Immm", "property": "optical response and colour of a metal", "method": {"name": "r²SCAN", "program": "dft", "known_error": "In our tests on 21 metals, its reflectance near 633 nm missed the measured one by 4 percentage points in the median, but by 19 to 28 in copper, TiN and AuAl₂, and in an earlier test by 38 in VN."}, "notes": ["The spectrum is that of independent particles, without local fields or spin–orbit coupling. The free electrons' damping isn't calculated, but taken as 0.1 eV. The transitions between bands are smeared by 0.1 eV, and their lifetimes, which would smooth peaks and dips, are left out.", "A reflectance is a flat surface's at normal incidence, and the colour is that of its mirror reflection in daylight. They and ε are means over polarisations. The film is free-standing and has that mean ε, and the sunlight is AM1.5G. The sphere is far smaller than the wavelength, and a value for a range is a mean over photon energy. The dip is the lowest clear local minimum from 390 to 750 nm, and its place is only rough.", "The lowest plasmon is taken as the first energy at which ε₁ rises through zero with an ε₂ under 2, or under 5 if that zero is sharp. The strongest peak of energy loss can lie far higher. Over 8 eV ε₁ often grazes zero, so the plasmon can be many eV wide, and another zero could have counted. Its energy hasn't been tested against measurement.", "The remaining notes are on the crystal's structure and ground state.", "r²SCAN puts the magnetic metals Cr, Fe and Co too low in energy beside many of their compounds, so one that has been made can seem unstable, most of all where that element is among its competing phases."], "values": {"unscreened_plasma_energy_of_free_electrons_eV": 3.99, "least_unscreened_plasma_energy_over_polarisations_eV": 3.9, "polarisation_of_plasmon_and_onset": "none, as they are those of the mean ε", "lowest_plasmon_eV": 16.19, "interband_onset_eV": null, "reflectance_percent": {"450 nm": 51, "550 nm": 48, "633 nm": 55, "650 nm": 55}, "permittivity_at_633_nm": {"ε1": 8.9, "ε2": 28}, "dip_in_reflectance": {"wavelength_nm": 520, "reflectance_percent": 47}, "interband_ε2": {"0.5 eV": 1.8, "0.75 eV": 5.7, "1 eV": 16, "1.25 eV": 20, "1.5 eV": 21, "2 eV": 27, "3 eV": 24, "5 eV": 12}, "colour_CIELAB": {"L*": 76, "a*": 6, "b*": 0, "C*": 6}, "sunlight_absorbed_by_an_opaque_piece_percent": 49, "daylight_through_a_10_nm_film_percent": 21, "width_of_hyperbolic_range_eV": 0.0, "absorption_of_a_small_sphere_in_water_um2_per_um3": {"400 to 700 nm": 9.2, "700 to 1350 nm": 3.3}, "mean_interband_ε2_from_800_to_2500_nm": 14}, "structure": {"cell": {"a": 4.408, "b": 6.235, "c": 13.224}, "sites": [["Sc", "2a", 0, 0, 0], ["Hf", "2d", 0.5, 0, 0.5], ["Hf", "4i", 0, 0, 0.3331], ["Hf", "4j", 0.5, 0, 0.1647], ["Fe", "4h", 0, 0.2457, 0.5], ["Fe", "8l", 0, 0.2522, 0.1683]], "relaxed_in": "r²SCAN", "starting_structure": "a calculated one from the Alexandria database"}, "ground_state": {"method": "r²SCAN", "program": "dft", "energy_above_hull_meV_per_atom": 95, "magnetic_order": "none"}, "notes_on_the_results": {"notes": ["The free electrons' plasma energy is 3.99 eV (4.0 along a, 4.0 along b and 3.9 along c). The mean ε₁ first rises through zero at 0.69 eV, but with an ε₂ of 8.4 that is too damped to count as a plasmon. The lowest zero that is sharp, or has little loss, is the plasmon at 16.19 eV.", "Up to 8 eV, the mean ε₂ of the transitions between bands has local peaks of 28 at 1.9 eV and 24 at 3.0 eV. It is already over 1 at 0.3 eV, the lowest energy that is looked at, so no onset is given. A clear window, in which it stays under 1 just above the plasmon, is looked for only where the plasmon lies under 5 eV.", "Between 0.5 and 5 eV, a small sphere of it in water absorbs with its most prominent peak at 0.66 eV, where its cross-section for each volume is 8.5 μm² per μm³ and ε is −3.8 + 8.1i for the polarisation that absorbs most. By 5 eV that cross-section has risen further, to 43. The sphere's plasmon needs ε₁ near −3.5 and a small ε₂.", "From 3.80 eV to 3.90 eV, ε₁ is negative for one polarisation and positive for another, and that is the widest of several such stretches. But to count as hyperbolic it has to be larger in size than ε₂ in both, and no such range is 0.05 eV wide. Within that stretch it comes nearest at 3.85 eV, where ε is −0.28 + 16i along a, −0.18 + 16i along b and 0.25 + 16i along c."]}, "run_times": {"this_property": ["r²SCAN single point with independent-particle optics (12 atoms, 320 k-points, 160-point k-mesh for the optics, 235 bands, k·p interpolation between the k-points): 5.5 min on 4 vCPUs (AMD EPYC)."]}}